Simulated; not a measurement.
{"formula": "BaCu2Si2", "space_group": "Cmcm", "property": "orbital make-up of the electronic states", "method": {"name": "r²SCAN, with Löwdin's projections of the states", "program": "our DFT code", "known_error": "In our tests on 61 crystals, our DFT code and VASP agreed within 0.05 eV on a centre and 1 point on a share nine times in ten, but another choice of orbitals often changes a share by 10 to 60% of itself, and typically moves a centre by 0.1 eV, or by 0.3 for an early metal's d and 0.7 for a metal's p."}, "notes": ["Our DFT code projects the states on free atoms' orbitals, made orthogonal by Löwdin's method, and our own script averages over energy, so counts and shares are approximate.", "A shell's centre is the mean energy of the middle 80% of its filled states, over all its element's atoms, and its marks are the means around their 10% and 90% points. Its count includes its share of the bonds, so a formally empty shell has one too.", "Energies are from the Fermi level, and states are counted down to −12 eV, or −17 for Ba 5p and Si 3p. A shell may have gaps between its marks, so its centre is a mean and needn't be a level. Weight in a distant band can pull a mark far out, and the centre too.", "Densities of states are of both spins, and are converged to about 5%, except beside narrow peaks and in dips. Those at the Fermi level are averaged over about 0.1 eV, so beside a steep edge they take in its tail.", "The rest of the states lies in shells that aren't named, such as most elements' outer s, or in no orbital, as between the atoms. Most metals' empty p shells aren't projected on, so their neighbours' counts and shares take in part of that weight.", "The empty d shell of Ba is projected on for the shares, and not for the counts.", "The d shell of Ba is wide enough to take in part of the neighbours' states, so its weight at the Fermi level can be too high.", "These states are calculated without spin–orbit coupling, which would split Ba 5p."], "structure": {"cell": {"a": 6.506, "b": 5.376, "c": 11.873}, "sites": [["Ba", "4c", 0, 0.1949, 0.25], ["Cu", "8e", 0.1967, 0, 0], ["Si", "8f", 0, 0.3294, 0.5757]], "relaxed_in": "r²SCAN", "starting_structure": "a calculated one from the Alexandria database"}, "values": {"filled_shells": {"Ba 5p": {"electrons_per_atom": 6.0, "centre_eV": -13.88, "lower_mark_eV": -14.1, "upper_mark_eV": -13.3}, "Cu 3d": {"electrons_per_atom": 9.7, "centre_eV": -3.94, "lower_mark_eV": -5.0, "upper_mark_eV": -2.8}, "Si 3p": {"electrons_per_atom": 3.4, "centre_eV": -3.06, "lower_mark_eV": -6.8, "upper_mark_eV": -0.6}}, "states_at_the_fermi_level_per_eV_per_atom": 0.4, "mean_states_per_eV_per_atom_in_ranges_from_the_fermi_level": {"−1.5 to 0 eV": 0.35, "−0.3 to 0 eV": 0.43, "0 to 0.3 eV": 0.39, "0 to 1.5 eV": 0.36}, "shares_at_the_fermi_level_percent": {"Si 3p": 51, "Ba 5d": 21, "Cu 3d": 13, "the rest": 14}, "states_at_the_fermi_level_per_eV_per_atom_of_its_element": {"Ba 5d": 0.42, "Cu 3d": 0.13, "Si 3p": 0.51}}, "ground_state": {"method": "r²SCAN", "program": "our DFT code", "energy_above_hull_meV_per_atom": 63, "magnetic_order": "none"}, "notes_on_the_results": {"notes": ["Within 1.5 eV of the Fermi level the density of states, per eV and atom and averaged over about 0.1 eV, is highest (0.48) at the lower end of that range. Within 1.5 eV of the Fermi level it is lowest (0.25) at −1.00 eV."]}, "run_times": {"this_property": ["Our DFT code, r²SCAN single point with density of states, 2 runs (10 atoms, 243 k-points, 1,536-point k-mesh for the density of states): 17 to 41 s each on 16 vCPUs.", "Of these, the runs added for the analysis of the shells (methods run: r²SCAN) used 11 vCPU-minutes.", "Of these, the runs added for the analysis of the Fermi level (methods run: r²SCAN) used 4.5 vCPU-minutes.", "A calculation may also rest on runs that weren't added for it."]}}